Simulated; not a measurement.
{"formula": "CrRu6Al5", "space_group": "Cmmm", "property": "surface energy and work function", "of": {"face": "(0 1 0)", "termination": "Ru2Al2, with CrRu2Al at 2.09 Å beneath it as cut"}, "method": {"name": "r²SCAN on a slab", "program": "dft", "known_error": "In our r²SCAN tests, work functions were 0.2 eV too low on average and up to 0.7 (37 faces of 16 crystals), and five elements' mean surface energies within 21% of measurement; compounds' are untested."}, "notes": ["The surface stress is rough: in our test on one face of a metal, it went from 0.8 to 1.9 N/m with the mesh and the thickness.", "The cut breaks 32.0 Ru–Al (2.58 to 2.61 Å), 16.0 Al–Al (2.95 to 2.98 Å) and 16.0 Ru–Ru (3.02 Å) bonds per nm², for the two new faces together.", "The slab is bare and stoichiometric. A learned potential (PET-OMat) chose its cut and starting positions, from which r²SCAN relaxed it. A reconstruction may have been missed, and no other thickness was tried.", "The remaining notes are on the crystal's structure and ground state.", "r²SCAN puts the magnetic metals Cr, Fe and Co too low in energy beside many of their compounds, so one that has been made can seem unstable, most of all where that element is among its competing phases."], "structure": {"cell": {"a": 4.203, "b": 12.605, "c": 5.954}, "sites": [["Cr", "2a", 0, 0, 0], ["Ru", "4l", 0, 0.5, 0.2453], ["Ru", "8n", 0, 0.1642, 0.2486], ["Al", "2d", 0, 0, 0.5], ["Al", "4i", 0, 0.3322, 0], ["Al", "4j", 0, 0.334, 0.5]], "relaxed_in": "r²SCAN", "starting_structure": "a calculated one from the Alexandria database", "slab": {"atoms": 24, "thickness_A": 12.6, "surface_cell": {"a": 4.2, "b": 5.95, "gamma": 90.0}}}, "values": {"surface_energy_J_per_m2": 2.42, "work_function_eV": 4.68, "tensile_surface_stress_averaged_over_directions_N_per_m": 2.3, "outer_atoms_move_out_from_slab_middle_A": {"Ru": -0.05, "Al": -0.02}}, "ground_state": {"method": "r²SCAN", "program": "dft", "energy_above_hull_meV_per_atom": 2, "magnetic_order": "none"}, "run_times": {"this_property": ["The learned potential PET-OMat, first guess at the structure, which DFT may not use (12 atoms): 9 s on 4 vCPUs (AMD EPYC).", "The learned potential PET-OMat, screening and relaxations of candidate slabs, 3 runs (at most 112 atoms): from 26 s (1 face) to 4.2 min (14 faces) on 16 vCPUs (AMD EPYC), summing to 6.1 min.", "r²SCAN relaxation in a fixed cell, 3 runs (cell with vacuum): from 27 s (24 atoms, 81 k-points, 7 steps) to 40 s (60 atoms, 21 k-points, 5 steps) on 16 vCPUs, summing to 1.7 min.", "r²SCAN single point, 6 runs: from 16 s (12 atoms, 1,430 k-points) to 1.8 min (12 atoms, 1,550 k-points) on 16 vCPUs, summing to 4.5 min.", "Together these used 3.3 vCPU-hours.", "These runs were for 3 cuts of its faces together."]}}